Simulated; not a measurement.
{"formula": "Na2PdSiP2", "space_group": "Ibam", "property": "relaxed structure and formation energy", "method": {"name": "r²SCAN", "program": "dft", "known_error": "On compounds other than oxides and halides in our tests, it missed measured formation enthalpies by 0.06 eV per atom and volumes by 1.6% on average. Its competing phases and elements may have used any of our builds. Put on one zero, their energies agreed within 0.13 meV per atom in nine of ten, but about one magnetic run in fifty ended in another state."}, "notes": ["A learned potential took the relaxation's first steps, and DFT finished it. No distortion of lower symmetry was looked for, except any that an order of spins or orbitals brings, so the crystal may be unstable against one.", "The hull is built from a list of measured and predicted phases of these elements, in the same method. Most of those were relaxed by a learned potential and then loosely by DFT, which in a few left the potential's cell as it was.", "In our tests the cohesive energies of 22 transition metals missed by 0.4 eV per atom on average, and a compound carries its elements' errors in proportion.", "Our list of phases has no other structure of this formula, so none was compared."], "values": {"formation_energy_eV_per_atom": -0.482, "energy_above_hull_meV_per_atom": 91, "cohesive_energy_eV_per_atom": 3.43, "band_gap_eV": 0.81, "gap_is_direct": false, "least_direct_gap_eV": 1.08, "density_g_per_cm3": 3.71, "volume_Å3_per_atom": 18.08, "magnetic_order": "none", "dimensions_of_bonding": 3, "is_polar": false, "nearest_neighbours_Å": {"Si–P": 2.31, "Pd–P": 2.59, "Na–P": 2.82}, "neighbours": {"Na": "5 P at 2.82 to 3.21 Å and 2 Pd at 3.03 Å [1 more P at 3.82 Å]", "Pd": "4 P at 2.59 Å, 2 Si at 2.65 Å, 2 Pd at 3.01 Å and 4 Na at 3.03 Å [PdP₄ tetrahedron, angles 105 to 115°]", "Si": "4 P at 2.31 Å and 2 Pd at 2.65 Å [SiP₄ tetrahedron, angles 99 to 125°]", "P": "2 Si at 2.31 Å (81° apart), 2 Pd at 2.59 Å and 5 Na at 2.82 to 3.21 Å"}, "shortest_distances_of_other_pairs_Å": {"Si–Si": 3.01, "Na–Si": 3.23, "Na–Na": 3.32}, "lowest_mixture_of_other_formulas": [{"formula": "Na2SiP2", "space_group": "Ibam", "share_of_atoms": 0.556, "formation_energy_eV_per_atom": -0.525, "structure_is_by_analogy": true}, {"formula": "Na2PdP2", "space_group": "Cmc2_1", "share_of_atoms": 0.278, "formation_energy_eV_per_atom": -0.602, "structure_is_from": "our own calculations"}, {"formula": "Pd2Si", "space_group": "P-62m", "share_of_atoms": 0.167, "formation_energy_eV_per_atom": -0.683, "structure_is_from": "the Materials Project"}], "energy_above_that_mixture_meV_per_atom": 91}, "structure": {"cell": {"a": 5.31, "b": 13.567, "c": 6.025}, "sites": [["Na", "8j", 0.2054, 0.1767, 0], ["Pd", "4a", 0, 0, 0.25], ["Si", "4b", 0.5, 0, 0.25], ["P", "8j", 0.2014, 0.3973, 0]], "relaxed_in": "r²SCAN", "before_relaxation": {"source": "a calculated one from the Alexandria database", "space_group": "Ibam", "cell": {"a": 5.36, "b": 13.649, "c": 6.05}, "sites": [["Na", "8j", 0.206, 0.1773, 0], ["Pd", "4a", 0, 0, 0.25], ["Si", "4b", 0.5, 0, 0.25], ["P", "8j", 0.2015, 0.3974, 0]]}}, "notes_on_the_results": {"notes": ["Through its 5 P, Na shares edges with 8 Na, 2 Pd and 2 Si, and corners with 4 Na (Na–P–Na 139°), 6 Pd and 6 Si. Through its 4 P, Pd shares edges with 4 Na, 2 Pd and 2 Si, and corners with 12 Na and 4 Si. Through its 4 P, Si shares edges with 4 Na, 2 Pd and 2 Si, and corners with 12 Na and 4 Pd.", "The formation energy is relative to bcc Na, fcc Pd (ferromagnetic in r²SCAN, unlike the real metal; the moments lower that metal by about 10 meV per Pd atom), diamond Si and black P (measured enthalpies usually start from red P or else from white P, which lies higher).", "No moments survive from a start with parallel spins.", "The band gap is indirect, from a point near k = (0.5, 0.5, 0.42) to the zone-boundary point k = (0, 1, 0). The least direct gap lies at the zone-boundary point k = (0, 1, 0). Here k is in the reciprocal axes of the conventional cell.", "At its size, the gap in r²SCAN is typically 20 to 40% too narrow, by our tests, and can be under half the real one."]}, "run_times": {"relaxation_and_ground_state": ["The learned potential PET-MAD, first guess at the structure, which DFT may not use (12 atoms): 11 s on 4 vCPUs (Intel Xeon).", "r²SCAN single point, 3 runs (12 atoms): from 11 s (48 k-points, spin-polarised) to 14 s (192 k-points) on 4 vCPUs (Intel Xeon), summing to 37 s.", "r²SCAN relaxation (12 atoms, 96 k-points, 6 steps): 5 s on 16 vCPUs (AMD EPYC).", "r²SCAN single point with band energies (12 atoms, 120 k-points, bands at 109 k-points): 8 s on 16 vCPUs (Intel Xeon).", "r²SCAN single point with band energies (12 atoms, 120 k-points, bands at 24 k-points): 11 s on 4 vCPUs (Intel Xeon).", "Together these used 7.4 vCPU-minutes."]}}